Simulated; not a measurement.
{"formula": "ScIn2F5", "space_group": "C2/c", "property": "lattice thermal conductivity", "of": {"temperature_K": 300}, "method": {"name": "harmonic phonons by finite displacements in r²SCAN", "program": "Our DFT code for the forces and phonopy 4.13 for the interpolation, with our own scripts for the force constants and sums", "known_error": "In our tests of r²SCAN, 11 of 136 crystals with a measured structure had an imaginary mode, and in 7 crystals whose lowest mode was at 20i to 73i cm⁻¹, VASP's lay within 9 cm⁻¹ of it."}, "notes": ["Wavevectors q are in the reciprocal axes of the conventional cell.", "The remaining notes are on the crystal's structure and ground state.", "The gap of a halide in r²SCAN is typically 25 to 35% too narrow, by our tests."], "caution": "Some of these results are doubtful; see the notes after them.", "values": {"conductivity_W_per_m_K": null}, "structure": {"cell": {"a": 14.3, "b": 5.981, "c": 8.263, "beta": 124.32}, "sites": [["Sc", "4a", 0, 0, 0], ["In", "8f", 0.1914, 0.4986, 0.3573], ["F", "4e", 0, 0.0135, 0.25], ["F", "8f", 0.0907, 0.2813, 0.0781], ["F", "8f", 0.1464, 0.1755, 0.6461]], "relaxed_in": "r²SCAN", "starting_structure": "a calculated one from the Alexandria database"}, "ground_state": {"method": "r²SCAN", "program": "our DFT code", "energy_above_hull_meV_per_atom": 55, "magnetic_order": "none"}, "notes_on_the_results": {"notes": ["No conductivity was calculated, since the Boltzmann equation needs every phonon to be real.", "There are imaginary modes at 6 of the 13 wavevectors that were calculated. The lowest calculated mode is 23i cm⁻¹ at q = (1/3, 1/3, −1/3). It has 70% of its kinetic energy on F and 25% on In. F moves furthest. So the crystal would probably distort at 0 K, unless zero-point motion prevents it. Heat can make such a structure stable, which harmonic phonons can't show."]}, "run_times": {"this_property": ["Our DFT code, r²SCAN single point, 297 runs: from 10 s (16 atoms, 128 k-points) to 1.7 min (64 atoms, 3×3×3 k-mesh) on 16 vCPUs (AMD EPYC), summing to 3.8 h.", "Our DFT code, r²SCAN single point, 3 runs (16 atoms): from 22 s to 31 s (both of those: 108 k-points) on 4 vCPUs (AMD EPYC), summing to 82 s.", "Our DFT code, r²SCAN DFPT permittivity and Born charges with their ground state (16 atoms, 60 k-points, further k-points of its own for the field's response): 22 s on 16 vCPUs (AMD EPYC).", "phonopy, phonon spectrum and thermal properties from given force constants (16 atoms): 20 s on 4 vCPUs (Intel Xeon).", "phonopy, phonon density of states from given force constants (16 atoms): 8 s on 4 vCPUs (Intel Xeon).", "Together these used 62 vCPU-hours."]}}